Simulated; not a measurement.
{"formula": "BaMgMo2O8", "space_group": "P-3m1", "property": "a calculation that gave no result", "of": {"calculation": "band gap's change with temperature"}, "method": {"name": "the non-adiabatic theory of Allen, Heine and Cardona, with r²SCAN's electrons and harmonic phonons from displaced atoms in a supercell", "program": "VASP 6.6.1, and our DFT code for the ground state and the response to a field"}, "notes": ["The remaining notes are on the crystal's structure and ground state.", "In a wide-gap oxide of Ti, V, Nb, Ta, Mo or W, the gap in r²SCAN is typically 0 to 15% below the measured edge of absorption, by our tests."], "structure": {"cell": {"a": 5.715, "c": 7.141}, "sites": [["Ba", "1a", 0, 0, 0], ["Mg", "1b", 0, 0, 0.5], ["Mo", "2d", "1/3", "2/3", 0.247], ["O", "2d", "1/3", "2/3", 0.0018], ["O", "6i", 0.1626, 0.8374, 0.3199]], "relaxed_in": "r²SCAN", "starting_structure": "a calculated one from the Alexandria database"}, "ground_state": {"method": "r²SCAN", "program": "our DFT code", "energy_above_hull_meV_per_atom": 19, "magnetic_order": "none"}, "notes_on_the_results": {"notes": ["In r²SCAN it has an imaginary phonon, of 8i meV, away from Γ, so there are no harmonic vibrations to average over. So soft a mode depends on the functional and the meshes, and needn't mean that the crystal distorts. That phonon's wave vector is (0, 0, 0.5), in the reciprocal axes of the cell that is given."]}, "run_times": {"this_calculation": ["Our DFT code, r²SCAN single point (12 atoms, 4×4×4 k-mesh): 7 s on 4 vCPUs (AMD EPYC).", "Our DFT code, r²SCAN DFPT permittivity and Born charges with their ground state (12 atoms, 4×4×4 k-mesh, further k-points of its own for the field's response): 11 s on 16 vCPUs (AMD EPYC).", "The learned potential PET-OMAD, relaxation, and quasi-harmonic phonons in supercells (12-atom unit cell): 1.8 min on 4 vCPUs (AMD EPYC).", "The learned potential PET-MAD, relaxation, and quasi-harmonic phonons in supercells (12-atom unit cell): 2.3 min on 4 vCPUs (AMD EPYC)."]}}